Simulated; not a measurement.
{"formula": "Cs2BaBe2F8", "space_group": "R-3m", "property": "band gap", "method": {"name": "HSE06, without phonons or spin–orbit coupling, but for the values that name the coupling", "program": "dft"}, "notes": ["HSE06's band edges were sought on its k-mesh, at points where the ground state's bands lie at or near their edges, and where its own levels pointed to a narrower gap. So a place that symmetry doesn't fix is usually taken from those bands, and is only rough.", "Coordinates of k are in the reciprocal axes of the conventional cell."], "structure": {"cell": {"a": 5.693, "c": 23.122}, "sites": [["Cs", "6c", 0, 0, 0.2046], ["Ba", "3a", 0, 0, 0], ["Be", "6c", 0, 0, 0.397], ["F", "6c", 0, 0, 0.3305], ["F", "18h", 0.1494, 0.8506, 0.5805]], "relaxed_in": "r²SCAN", "starting_structure": "a calculated one, made by putting other elements into a structure from the Materials Project or the Crystallography Open Database and relaxing it with the learned potential PET-OMat"}, "values": {"band_gap_eV": 9.45, "gap_type": "indirect", "valence_top_at": "near k = (0.3, 0.35, 1)", "conduction_bottom_at": "Γ", "least_direct_gap_eV": 9.49, "least_direct_gap_at": "Γ", "band_gap_with_spin_orbit_eV": 9.44}, "ground_state": {"method": "r²SCAN", "program": "dft", "energy_above_hull_meV_per_atom": 22, "band_gap_eV": 8.18, "magnetic_order": "none"}, "notes_on_the_results": {"notes": ["The gap with spin–orbit coupling is HSE06's, less the 0.01 eV that the coupling takes from the gap in r²SCAN on this structure."], "on_the_method": {"known_error": "In our tests on 19 halides to which it gave over 6 eV, HSE06 was 2 eV narrower than the measured gap on average."}}, "run_times": {"this_property": ["HSE06 single point with band energies (13 atoms, 25 k-points, bands at 4 k-points): 9 s on 16 vCPUs (Intel Xeon).", "r²SCAN+SOC single point with band energies (13 atoms, 49 k-points, with a search for the band edges over many further k-points): 9 s on 16 vCPUs (Intel Xeon).", "Together these used 4.8 vCPU-minutes.", "Of these, the runs added for a study of the band edges with spin–orbit coupling (methods run: r²SCAN+SOC) used 2.4 vCPU-minutes.", "A calculation may also rest on runs that weren't added for it."]}}